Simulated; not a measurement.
{"molecule": "Al(OEt)", "what": "How ethoxoaluminium ionises, takes up an electron and breaks into ions, in the gas", "formula": "C2H5AlO", "ligands": {"OEt": "ethoxo"}, "about": "Each species is calculated as one molecule in vacuum, in its lowest form found. Molecules are chosen to fill series, and some have never been made.", "series": ["The ions of M(OEt), in the gas", "The ions of AlX, in the gas", "The ions of AlHₙ(OEt), in the gas", "The ions of AlMeₙ(OEt), in the gas", "The ions of AlClₙ(OEt), in the gas", "The ions of Al(OEt)ₙ, in the gas", "Ions by the loss of OEt from M(OEt), in the gas", "Ions by the loss of X from AlX, in the gas", "Ions by the loss of OEt from AlHₙ(OEt), in the gas", "Ions by the loss of OEt from AlMeₙ(OEt), in the gas", "Ions by the loss of OEt from AlClₙ(OEt), in the gas", "Ions by the loss of OEt from Al(OEt)ₙ, in the gas"], "method": {"program": "PySCF 2.15.1, with density fitting. Our own code converges most of its orbitals, by direct minimisation, moves the atoms, and does some of its sums in a faster order.", "structures": "Relaxed in ωB97X-D3(BJ) and def2-TZVP (def2-SVP on C and H past 12 atoms), with core potentials beyond Kr, and with diffuse s and p functions for an anion. Differences of its forces gave the harmonic vibrations. Hirshfeld's charges and spins rest on spherical, spin-restricted Hartree–Fock atoms in their ground configurations, with fractional fillings.", "search": "A neutral's shapes, conformers and spins were searched with the learned potential OrbMol-v2, and then with DFT. Each ion was relaxed in its likely spins, first in def2-SVP, from the neutral's structure, from forms that the potential proposed and, with up to 8 atoms, from stretched and bent ones. It's the lowest form that any start reached, even if its bonds changed. Other isomers weren't searched for, and may lie lower.", "energies": "Differences of single points on those structures, with all electrons and scalar relativity (X2C), in x2c-TZVPPall with diffuse s, p and d functions (on H, x2c-TZVPall with a diffuse s). Each electronic state is the lowest found in ωB97X-D3(BJ), and the other methods start from it. Open shells are unrestricted, and so is a singlet where that was found to lower it. The main method is ωB97M-V, whose VV10 term is added after convergence, and B2GP-PLYP is a double hybrid. Each species has the spin that is lowest in ωB97M-V, unless all three other functionals put another lower. PBE0, and r²SCAN more so, tend to spread a hole or an extra electron too widely, which makes such ions too stable. An anion counts only if it holds its electron, in ωB97M-V and at its own structure, since the energy of one that doesn't depends on the basis.", "CCSD(T)": "On BHandHLYP's determinant of the same state, in x2c-QZVPPall with diffuse s to f functions (on H, x2c-TZVPPall with diffuse s and p). The empty orbitals are cut to the natural ones with fillings over about 10⁻⁴, and MP2 adds the rest. The valence is correlated, with the outer core of groups 1 to 12 and the filled d shell of groups 13 and 14. It isn't extrapolated to a complete basis.", "shared_terms": "Every method's value includes the same spin–orbit shift, from two-component X2C with Boettger's screening, in a split-valence basis, with 30% exact and 70% non-collinear Slater exchange, whose spin part is scaled where a transition metal's spin would otherwise change. In tests that scaling itself lowered a state by up to 0.14 eV (2% of an ionisation energy), and which states had it isn't recorded. The shift can also miss much of a degenerate level's lowering, which matters most in small radicals of heavy metals. Adiabatic values and thresholds are for 0 K, with the same unscaled zero-point energies. Vertical ones have none. An affinity is positive where the anion lies below the neutral.", "neutrals_whose_search_was_refined_in_PBE0-D3(BJ)_in_dft": ["OEt"]}, "checks_against_measurements": ["On 58 measured vertical ionisation energies of main-group molecules (all closed-shell, and mostly halides, hydrides and organics), ωB97M-V is off by a mean of 0.14 eV (1.3%), which passes the limit of 3% that was set beforehand, as do its trends. It had no case like this one, so this counts as unchecked.", "On 34 measured adiabatic ionisation energies of main-group molecules (mostly small hydrides, halides and alkyls, and none of Ga, In, Sn or Zn), ωB97M-V is off by a mean of 0.16 eV (1.6%), which passes the limit of 3% that was set beforehand, as do its trends. It had no case like this one, so this counts as unchecked.", "On 16 measured thresholds of dissociative ionisation (of halomethanes, three hydrides and three carbonyls), ωB97M-V is off by a mean of 0.25 eV (2.1%), which passes the limit of 3% that was set beforehand, as do its trends. It had no case like this one, so this counts as unchecked.", "Vertical affinities and the other thresholds have no check of their own."], "check_of_the_search": "120 of these molecules, of up to 25 atoms, were drawn at random and calculated again from other starts, with twice the search. Of 63 main-group ones, 59 kept their ionisation energies and adiabatic affinity within 0.05 eV (about 0.5% of an ionisation energy), and in 1 a value changed by over 0.2 eV or only one search found the ion. Of 57 with a transition metal, 54 kept their ionisation energies and adiabatic affinity within 0.05 eV (about 0.5% of an ionisation energy), and in none a value changed by over 0.2 eV or only one search found the ion.", "check_in_a_second_code": "Psi4 1.11 repeated ωB97M-V's single points for 56 small molecules drawn at random, from its own first guess and with no search for the electronic state. Of 99 adiabatic ionisation energies and affinities, 88 agree within 0.02 eV (about 0.2% of an ionisation energy, or 1% of an affinity), and 9 differ by over 0.1 eV. In 8 of those Psi4's total energies are the higher, as they would be if it stopped in a higher state. The median difference is 0.3 meV. ", "doubts": ["Some of these results are doubtful; see the notes after them."], "ionisation": {"vertical_ionisation_energy": {"eV": {"ωB97M-V": 8.88, "PBE0-D3(BJ)": 8.7, "r²SCAN-D4": 8.52, "B2GP-PLYP-D3(BJ)": 8.66, "CCSD(T)": 8.78}, "agreement": "They agree on its sign, and span 0.36 eV (4% of ωB97M-V's).", "of_which_eV": {"spin–orbit": 0.0}}, "adiabatic_ionisation_energy": {"eV": {"ωB97M-V": 8.74, "PBE0-D3(BJ)": 8.57, "r²SCAN-D4": 8.4, "B2GP-PLYP-D3(BJ)": 8.52, "CCSD(T)": 8.65}, "agreement": "They agree on its sign, and span 0.34 eV (4% of ωB97M-V's).", "of_which_eV": {"zero-point": 0.02, "spin–orbit": 0.0}}, "the_ion's_relaxation_from_the_neutral's_structure_in_ωB97M-V_eV": -0.15, "the_orbital_that_is_emptied_in_ωB97M-V": {"percent_on": {"Al 3s": 75, "Al 3p": 13}, "rms_radius_Å": 1.6, "without_that_electron_it_is_a": "doublet"}}, "attachment": {"notes": ["At the neutral's structure, Al(OEt)⁻ isn't bound in these calculations, so no vertical affinity is given.", "No form of Al(OEt)⁻ was found that holds its electron and lies less than 1 eV above Al(OEt), in ωB97X-D3(BJ) and without zero-point energy."]}, "breaking": {"a_threshold_is": "The least energy that an electron has to bring, for two parts at rest in their lowest forms. An ion can appear later than that, since no barrier or rate of breaking is calculated, and attachment happens only at the molecule's resonances, which aren't calculated either. A negative threshold means that the step gives out energy. To break a bond into neutrals or an ion pair, an electron usually has to excite the molecule first, which can take several eV more than the energy given. Only the breaks that are listed were calculated, and another, such as one within a ligand or the loss of H2 or HX, may need less.", "breaks": [{"parts": [{"species": "Al", "name": "aluminium atom", "spins": {"Al": "doublet", "Al⁺": "singlet", "Al⁻": "triplet"}, "in_ωB97M-V_eV": {"adiabatic ionisation energy": 5.66, "adiabatic electron affinity": 0.32}}, {"species": "OEt", "name": "ethoxyl radical", "spins": {"OEt": "doublet", "OEt⁺": "singlet", "OEt⁻": "singlet"}, "in_ωB97M-V_eV": {"adiabatic ionisation energy, to OEt⁺ (rearranged)": 6.28, "adiabatic electron affinity": 1.55}, "notes": ["OEt⁺ has 1 stretched or broken C–H bond (1.89 Å) and 1 new O–H contact at a bonding distance (0.98 Å).", "In the search's def2-SVP, the lowest form with the neutral's bonds is a triplet 3.9 eV higher, which may not be a minimum."]}], "thresholds": [{"bond dissociation energy at 0 K": "Al(OEt) → Al + OEt", "eV": {"ωB97M-V": 5.04, "PBE0-D3(BJ)": 4.76, "r²SCAN-D4": 4.77, "B2GP-PLYP-D3(BJ)": 5.04, "CCSD(T)": 5.07}, "agreement": "They agree on its sign, and span 0.31 eV (6% of ωB97M-V's).", "of_which_eV": {"zero-point": -0.16, "spin–orbit": -0.01}}, {"dissociative ionisation": "e⁻ + Al(OEt) → Al⁺ + OEt + 2 e⁻", "eV": {"ωB97M-V": 10.7, "PBE0-D3(BJ)": 10.85, "r²SCAN-D4": 10.93, "B2GP-PLYP-D3(BJ)": 10.92, "CCSD(T)": 11.04}, "agreement": "They agree on its sign, and span 0.34 eV (3% of ωB97M-V's).", "of_which_eV": {"zero-point": -0.16, "spin–orbit": 0.0}, "dissociation_energy_of_Al(OEt)⁺_into_these_in_ωB97M-V_eV": 1.95}, {"dissociative ionisation": "e⁻ + Al(OEt) → Al + OEt⁺ (rearranged) + 2 e⁻", "eV": {"ωB97M-V": 11.32, "PBE0-D3(BJ)": 11.17, "r²SCAN-D4": 11.22, "B2GP-PLYP-D3(BJ)": 11.32, "CCSD(T)": 11.39}, "agreement": "They agree on its sign, and span 0.22 eV (2% of ωB97M-V's).", "of_which_eV": {"zero-point": -0.04, "spin–orbit": -0.01}, "dissociation_energy_of_Al(OEt)⁺_into_these_in_ωB97M-V_eV": 2.58}, {"dissociative attachment": "e⁻ + Al(OEt) → Al⁻ + OEt", "eV": {"ωB97M-V": 4.72, "PBE0-D3(BJ)": 4.26, "r²SCAN-D4": 4.19, "B2GP-PLYP-D3(BJ)": 4.73, "CCSD(T)": 4.64}, "agreement": "They agree on its sign, and span 0.54 eV (11% of ωB97M-V's).", "of_which_eV": {"zero-point": -0.16, "spin–orbit": 0.0}}, {"dissociative attachment": "e⁻ + Al(OEt) → Al + OEt⁻", "eV": {"ωB97M-V": 3.49, "PBE0-D3(BJ)": 3.3, "r²SCAN-D4": 3.28, "B2GP-PLYP-D3(BJ)": 3.43, "CCSD(T)": 3.42}, "agreement": "They agree on its sign, and span 0.21 eV (6% of ωB97M-V's).", "of_which_eV": {"zero-point": -0.15, "spin–orbit": -0.01}}, {"ion pair": "e⁻ + Al(OEt) → Al⁺ + OEt⁻ + e⁻", "eV": {"ωB97M-V": 9.15, "PBE0-D3(BJ)": 9.39, "r²SCAN-D4": 9.44, "B2GP-PLYP-D3(BJ)": 9.31, "CCSD(T)": 9.38}, "agreement": "They agree on its sign, and span 0.29 eV (3% of ωB97M-V's).", "of_which_eV": {"zero-point": -0.15, "spin–orbit": 0.0}}]}], "notes": ["In ωB97M-V the lowest dissociative ionisation here is e⁻ + Al(OEt) → Al⁺ + OEt + 2 e⁻, at 10.70 eV. It's the lowest in the other methods too.", "In ωB97M-V the lowest dissociative attachment here is e⁻ + Al(OEt) → Al + OEt⁻, at 3.49 eV. It's the lowest in the other methods too."]}, "structures": [{"species": "Al(OEt)", "spin": "singlet", "spins_relaxed": ["singlet", "triplet"], "starts_relaxed": {"by the learned potential": 30, "by DFT": 2}, "in_ωB97X-D3(BJ)": {"parts": [{"part": "Al", "count": 1, "Hirshfeld_charge_e": 0.24}, {"part": "OEt", "count": 1, "distances_Å": {"Al–O": 1.676}, "Hirshfeld_charge_e": -0.24}], "zero_point_energy_eV": 1.919, "atoms_Å": "Al 0.000 0.000 0.000; C 0.364 3.827 0.302; C 1.399 2.715 0.354; O 0.804 1.457 0.197; H -0.159 3.817 -0.657; H -0.374 3.698 1.098; H 0.842 4.803 0.427; H 2.144 2.859 -0.437; H 1.931 2.742 1.312"}}, {"species": "Al(OEt)⁺", "spin": "doublet", "⟨S²⟩_in_ωB97M-V": 0.75, "starts_relaxed": {"by the learned potential": 14, "by DFT": 2}, "in_ωB97X-D3(BJ)": {"parts": [{"part": "Al", "count": 1, "Hirshfeld_charge_e": 1.04, "Hirshfeld_spin": 0.94}, {"part": "OEt", "count": 1, "distances_Å": {"Al–O": 1.597}, "Hirshfeld_charge_e": -0.04, "Hirshfeld_spin": 0.06}], "zero_point_energy_eV": 1.935, "atoms_Å": "Al 0.000 0.000 0.000; C 0.395 3.675 0.711; C 1.432 2.664 0.287; O 0.829 1.359 0.129; H -0.392 3.771 -0.040; H -0.049 3.405 1.671; H 0.874 4.651 0.824; H 1.880 2.912 -0.676; H 2.222 2.547 1.030"}}], "notes_on_the_results": {"doubts": ["OEt keeps 1 imaginary mode, of up to 64i cm⁻¹, which pushing the atoms that way didn't remove."]}, "run_times": ["search over shapes, conformers and spins, with the learned potential OrbMol-v2 (9 atoms): 19 s on 4 vCPUs (AMD EPYC).", "ωB97X-D3(BJ) relaxations of a neutral species, with its vibrations, and its single points in four functionals and with spin–orbit coupling, and its ions at that structure, its Hartree–Fock orbitals and its dipole in small fields, in PySCF, 3 runs (1 to 9 atoms): 32 to 456 s each on 4 vCPUs (AMD EPYC).", "CCSD(T) in a quadruple-zeta basis, in PySCF, 2 runs (9 atoms): 82 to 215 s each on 8 vCPUs (AMD EPYC).", "search over the ions' shapes, conformers and spins, with the learned potential OrbMol-v2, 2 runs (8 to 9 atoms): 22 to 68 s each on 4 vCPUs (AMD EPYC, Intel Xeon).", "ωB97X-D3(BJ) relaxations of a cation, with its vibrations, and its single points in four functionals and with spin–orbit coupling, in PySCF, 3 runs (1 to 9 atoms): 9 to 271 s each on 4 vCPUs (AMD EPYC).", "ωB97X-D3(BJ) relaxations of an anion, in PySCF (9 atoms): 122 s on 4 vCPUs (AMD EPYC).", "CCSD(T) in a quadruple-zeta basis, in PySCF, 6 runs (1 to 8 atoms): 8 to 244 s each on 4 vCPUs (AMD EPYC).", "ωB97X-D3(BJ) relaxations of an anion, with its vibrations, and its single points in four functionals and with spin–orbit coupling, in PySCF, 2 runs (1 to 8 atoms): 21 to 289 s each on 4 vCPUs (AMD EPYC)."]}